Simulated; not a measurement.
{"material": "amorphous Y₀.₈Ti₀.₂O₁.₆ on 4H-SiC", "family": "amorphous insulators on GaN and silicon carbide", "design": {"channel": "4H-SiC", "host": "Y", "guest": "Ti", "share": 0.2, "nitrogen": 0}, "what": "one periodic stack of amorphous Y₀.₈Ti₀.₂O₁.₆ and 4H-SiC(0001), with two interfaces", "formula": "Ti7Y28C120H24O68Si120", "method": "Quenched from the melt with the learned potential PET-MAD, and partly relaxed in r²SCAN with the channel's inner planes held. The barriers use this stack's line-up, HSE06 edges for the channel, and dielectric-dependent PBE0 edges for the vibrating glass. The channel is two mirrored halves, whose backs are capped with hydrogen and face each other across a gap.", "check_against_measurements": {"summary": "Barriers for holes were compared with 18 photoemission values from three groups, mostly of simple oxides on GaN. A change of insulator within one group's values was 0.63 eV off, against 1.03 eV for predicting no change, but among the metal oxides alone it was hardly better than predicting no change. Barriers for electrons failed the same check (1.6 eV off, no better than no change), and oxynitrides, the interface's own dipole and the other properties are unchecked.", "properties": {"barrier for holes": {"bar": "missed, with an error in a change of 0.63 eV, where 0.5 was allowed and predicting no change gives 1.03", "least_change_taken_as_resolved": "0.65 eV"}}, "failed": {"barrier for electrons": "an error in a change of 1.63 eV, against a bar of 0.50 and 1.60 for predicting no change"}}, "known_limit": "Against 12 measured cases on GaN and SiC, ten of this method's conduction edges were within about 0.8 eV, as often high as low. MgO's was about 3 eV too low, and that of an oxide of Al and Ti 1.5 eV too high. So a change in the barrier for electrons between insulators was no better than predicting none.", "caveats": ["By our own rule, a cell is partly crystallised if its cations' strongest Bragg peak is over half a perfect crystal's. Glassy ones have 0.15 to 0.4 of it, and some lie between.", "The hybrid's gaps of these glasses can miss those of real films by about 2 eV either way. Silica's is 9.9 eV against a measured 8.9 (Afanas'ev and Stesmans, 2000), and MgO's barriers on GaN are 2.3 eV for holes and 0.1 for electrons, against a measured 1.2 and 2.8 (Supardan and colleagues, 2019)."], "quench_ps": 13.8, "partly_crystallised": false, "strongest_bragg_peak_of_the_cations": 0.408, "barriers_ev": {"electrons": 0.821, "holes": 1.551}, "r2scan_gap_at_one_k_point_ev": 1.87, "largest_force_left_ev_angstrom": 0.071, "structure_from_learned_potential": {"lattice_angstrom": [[9.228, 5.328, 0.0], [-9.228, 5.328, 0.0], [0.0, 0.0, 44.686]], "sites_fractional": [["Si", 0.9967, 0.5029, 0.613], ["Si", 0.1649, 0.8323, 0.6147], ["Si", 0.001, 0.0029, 0.6131], ["Si", 0.1674, 0.333, 0.6147], ["Si", 0.3302, 0.6649, 0.6133], ["Si", 0.3284, 0.1647, 0.6139], ["Si", 0.4991, 0.5062, 0.6132], ["Si", 0.6659, 0.8354, 0.6146], ["Si", 0.4942, 0.998, 0.6161], ["Si", 0.6644, 0.3402, 0.6147], ["Si", 0.8333, 0.6756, 0.6144], ["Si", 0.832, 0.1687, 0.6057], ["C", 0.1644, 0.6662, 0.5991], ["C", 0.332, 0.0001, 0.5997], ["C", 0.165, 0.1682, 0.5991], ["C", 0.3304, 0.499, 0.5989], ["C", 0.4994, 0.835, 0.6004], ["C", 0.4971, 0.3349, 0.6], ["C", 0.6667, 0.6713, 0.5992], ["C", 0.8319, 0.001, 0.5992], ["C", 0.6637, 0.1691, 0.6013], ["C", 0.8309, 0.5047, 0.5999], ["C", 0.0001, 0.8364, 0.5994], ["C", 0.0004, 0.3356, 0.5996], ["Si", 0.1664, 0.667, 0.5571], ["Si", 0.3327, 0.9995, 0.5576], ["Si", 0.167, 0.1669, 0.5571], ["Si", 0.3329, 0.4995, 0.557], ["Si", 0.4994, 0.8332, 0.5577], ["Si", 0.4994, 0.3338, 0.5575], ["Si", 0.6665, 0.6673, 0.5571], ["Si", 0.8329, 0.9993, 0.5562], ["Si", 0.6651, 0.1669, 0.5569], ["Si", 0.8327, 0.5016, 0.5574], ["Si", 0.0004, 0.8337, 0.5572], ["Si", 0.0011, 0.3344, 0.5564], ["C", 0.1667, 0.5, 0.543], ["C", 0.3333, 0.8333, 0.543], ["C", 0.1667, 1.0, 0.543], ["C", 0.3333, 0.3333, 0.543], ["C", 0.5, 0.6667, 0.543], ["C", 0.5, 0.1667, 0.543], ["C", 0.6667, 0.5, 0.543], ["C", 0.8333, 0.8333, 0.543], ["C", 0.6667, 1.0, 0.543], ["C", 0.8333, 0.3333, 0.543], ["C", 0.0, 0.6667, 0.543], ["C", 0.0, 0.1667, 0.543], ["Si", 0.1667, 0.5, 0.5006], ["Si", 0.3333, 0.8333, 0.5006], ["Si", 0.1667, 1.0, 0.5006], ["Si", 0.3333, 0.3333, 0.5006], ["Si", 0.5, 0.6667, 0.5006], ["Si", 0.5, 0.1667, 0.5006], ["Si", 0.6667, 0.5, 0.5006], ["Si", 0.8333, 0.8333, 0.5006], ["Si", 0.6667, 1.0, 0.5006], ["Si", 0.8333, 0.3333, 0.5006], ["Si", 0.0, 0.6667, 0.5006], ["Si", 0.0, 0.1667, 0.5006], ["C", 0.1667, 0.6667, 0.4865], ["C", 0.3333, 0.0, 0.4865], ["C", 0.1667, 0.1667, 0.4865], ["C", 0.3333, 0.5, 0.4865], ["C", 0.5, 0.8333, 0.4865], ["C", 0.5, 0.3333, 0.4865], ["C", 0.6667, 0.6667, 0.4865], ["C", 0.8333, 0.0, 0.4865], ["C", 0.6667, 0.1667, 0.4865], ["C", 0.8333, 0.5, 0.4865], ["C", 0.0, 0.8333, 0.4865], ["C", 0.0, 0.3333, 0.4865], ["Si", 0.1667, 0.6667, 0.4442], ["Si", 0.3333, 0.0, 0.4442], ["Si", 0.1667, 0.1667, 0.4442], ["Si", 0.3333, 0.5, 0.4442], ["Si", 0.5, 0.8333, 0.4442], ["Si", 0.5, 0.3333, 0.4442], ["Si", 0.6667, 0.6667, 0.4442], ["Si", 0.8333, 0.0, 0.4442], ["Si", 0.6667, 0.1667, 0.4442], ["Si", 0.8333, 0.5, 0.4442], ["Si", 0.0, 0.8333, 0.4442], ["Si", 0.0, 0.3333, 0.4442], ["C", 1.0, 0.5, 0.4303], ["C", 0.1667, 0.8333, 0.4303], ["C", 0.0, 0.0, 0.4303], ["C", 0.1667, 0.3333, 0.4303], ["C", 0.3333, 0.6667, 0.4303], ["C", 0.3333, 0.1667, 0.4303], ["C", 0.5, 0.5, 0.4303], ["C", 0.6667, 0.8333, 0.4303], ["C", 0.5, 1.0, 0.4303], ["C", 0.6667, 0.3333, 0.4303], ["C", 0.8333, 0.6667, 0.4303], ["C", 0.8333, 0.1667, 0.4303], ["Si", 1.0, 0.5, 0.3879], ["Si", 0.1667, 0.8333, 0.3879], ["Si", 0.0, 0.0, 0.3879], ["Si", 0.1667, 0.3333, 0.3879], ["Si", 0.3333, 0.6667, 0.3879], ["Si", 0.3333, 0.1667, 0.3879], ["Si", 0.5, 0.5, 0.3879], ["Si", 0.6667, 0.8333, 0.3879], ["Si", 0.5, 1.0, 0.3879], ["Si", 0.6667, 0.3333, 0.3879], ["Si", 0.8333, 0.6667, 0.3879], ["Si", 0.8333, 0.1667, 0.3879], ["C", 0.1667, 0.6667, 0.3738], ["C", 0.3333, 0.0, 0.3738], ["C", 0.1667, 0.1667, 0.3738], ["C", 0.3333, 0.5, 0.3738], ["C", 0.5, 0.8333, 0.3738], ["C", 0.5, 0.3333, 0.3738], ["C", 0.6667, 0.6667, 0.3738], ["C", 0.8333, 0.0, 0.3738], ["C", 0.6667, 0.1667, 0.3738], ["C", 0.8333, 0.5, 0.3738], ["C", 0.0, 0.8333, 0.3738], ["C", 0.0, 0.3333, 0.3738], ["H", 0.1667, 0.6667, 0.3498], ["H", 0.3333, 0.0, 0.3498], ["H", 0.1667, 0.1667, 0.3498], ["H", 0.3333, 0.5, 0.3498], ["H", 0.5, 0.8333, 0.3498], ["H", 0.5, 0.3333, 0.3498], ["H", 0.6667, 0.6667, 0.3498], ["H", 0.8333, 0.0, 0.3498], ["H", 0.6667, 0.1667, 0.3498], ["H", 0.8333, 0.5, 0.3498], ["H", 0.0, 0.8333, 0.3498], ["H", 0.0, 0.3333, 0.3498], ["Si", 0.0036, 0.4991, 0.9983], ["Si", 0.1682, 0.8351, 0.9995], ["Si", 0.9992, 0.9979, 0.0005], ["Si", 0.1677, 0.3374, 0.9997], ["Si", 0.3363, 0.6705, 0.9994], ["Si", 0.3357, 0.169, 0.9981], ["Si", 0.4985, 0.5039, 0.9997], ["Si", 0.6686, 0.8353, 0.0037], ["Si", 0.5072, 0.0067, 0.9983], ["Si", 0.6673, 0.3373, 0.9997], ["Si", 0.835, 0.6694, 0.999], ["Si", 0.8355, 0.1663, 0.9992], ["C", 0.1677, 0.6678, 0.0135], ["C", 0.3369, 0.0026, 0.0128], ["C", 0.1679, 0.1681, 0.013], ["C", 0.3333, 0.5029, 0.0144], ["C", 0.5023, 0.8378, 0.0138], ["C", 0.4995, 0.3358, 0.0136], ["C", 0.6681, 0.6674, 0.0143], ["C", 0.8352, 0.0014, 0.0149], ["C", 0.6702, 0.1706, 0.0138], ["C", 0.8368, 0.5028, 0.013], ["C", 0.0013, 0.8335, 0.0143], ["C", 0.0004, 0.3335, 0.0138], ["Si", 0.1664, 0.6664, 0.0558], ["Si", 0.3342, 0.0008, 0.0556], ["Si", 0.1673, 0.1671, 0.0557], ["Si", 0.3329, 0.5002, 0.0562], ["Si", 0.5002, 0.8343, 0.0564], ["Si", 0.4994, 0.3333, 0.0559], ["Si", 0.667, 0.6665, 0.0566], ["Si", 0.8336, 0.0003, 0.0569], ["Si", 0.6672, 0.1675, 0.0559], ["Si", 0.8344, 0.5006, 0.0556], ["Si", 0.0004, 0.8331, 0.0562], ["Si", 1.0, 0.3337, 0.056], ["C", 0.1667, 0.5, 0.0703], ["C", 0.3333, 0.8333, 0.0703], ["C", 0.1667, 1.0, 0.0703], ["C", 0.3333, 0.3333, 0.0703], ["C", 0.5, 0.6667, 0.0703], ["C", 0.5, 0.1667, 0.0703], ["C", 0.6667, 0.5, 0.0703], ["C", 0.8333, 0.8333, 0.0703], ["C", 0.6667, 1.0, 0.0703], ["C", 0.8333, 0.3333, 0.0703], ["C", 0.0, 0.6667, 0.0703], ["C", 0.0, 0.1667, 0.0703], ["Si", 0.1667, 0.5, 0.1127], ["Si", 0.3333, 0.8333, 0.1127], ["Si", 0.1667, 1.0, 0.1127], ["Si", 0.3333, 0.3333, 0.1127], ["Si", 0.5, 0.6667, 0.1127], ["Si", 0.5, 0.1667, 0.1127], ["Si", 0.6667, 0.5, 0.1127], ["Si", 0.8333, 0.8333, 0.1127], ["Si", 0.6667, 1.0, 0.1127], ["Si", 0.8333, 0.3333, 0.1127], ["Si", 0.0, 0.6667, 0.1127], ["Si", 0.0, 0.1667, 0.1127], ["C", 0.1667, 0.6667, 0.1268], ["C", 0.3333, 0.0, 0.1268], ["C", 0.1667, 0.1667, 0.1268], ["C", 0.3333, 0.5, 0.1268], ["C", 0.5, 0.8333, 0.1268], ["C", 0.5, 0.3333, 0.1268], ["C", 0.6667, 0.6667, 0.1268], ["C", 0.8333, 0.0, 0.1268], ["C", 0.6667, 0.1667, 0.1268], ["C", 0.8333, 0.5, 0.1268], ["C", 0.0, 0.8333, 0.1268], ["C", 0.0, 0.3333, 0.1268], ["Si", 0.1667, 0.6667, 0.169], ["Si", 0.3333, 0.0, 0.169], ["Si", 0.1667, 0.1667, 0.169], ["Si", 0.3333, 0.5, 0.169], ["Si", 0.5, 0.8333, 0.169], ["Si", 0.5, 0.3333, 0.169], ["Si", 0.6667, 0.6667, 0.169], ["Si", 0.8333, 0.0, 0.169], ["Si", 0.6667, 0.1667, 0.169], ["Si", 0.8333, 0.5, 0.169], ["Si", 0.0, 0.8333, 0.169], ["Si", 0.0, 0.3333, 0.169], ["C", 1.0, 0.5, 0.183], ["C", 0.1667, 0.8333, 0.183], ["C", 0.0, 0.0, 0.183], ["C", 0.1667, 0.3333, 0.183], ["C", 0.3333, 0.6667, 0.183], ["C", 0.3333, 0.1667, 0.183], ["C", 0.5, 0.5, 0.183], ["C", 0.6667, 0.8333, 0.183], ["C", 0.5, 1.0, 0.183], ["C", 0.6667, 0.3333, 0.183], ["C", 0.8333, 0.6667, 0.183], ["C", 0.8333, 0.1667, 0.183], ["Si", 1.0, 0.5, 0.2254], ["Si", 0.1667, 0.8333, 0.2254], ["Si", 0.0, 0.0, 0.2254], ["Si", 0.1667, 0.3333, 0.2254], ["Si", 0.3333, 0.6667, 0.2254], ["Si", 0.3333, 0.1667, 0.2254], ["Si", 0.5, 0.5, 0.2254], ["Si", 0.6667, 0.8333, 0.2254], ["Si", 0.5, 1.0, 0.2254], ["Si", 0.6667, 0.3333, 0.2254], ["Si", 0.8333, 0.6667, 0.2254], ["Si", 0.8333, 0.1667, 0.2254], ["C", 0.1667, 0.6667, 0.2395], ["C", 0.3333, 0.0, 0.2395], ["C", 0.1667, 0.1667, 0.2395], ["C", 0.3333, 0.5, 0.2395], ["C", 0.5, 0.8333, 0.2395], ["C", 0.5, 0.3333, 0.2395], ["C", 0.6667, 0.6667, 0.2395], ["C", 0.8333, 0.0, 0.2395], ["C", 0.6667, 0.1667, 0.2395], ["C", 0.8333, 0.5, 0.2395], ["C", 0.0, 0.8333, 0.2395], ["C", 0.0, 0.3333, 0.2395], ["H", 0.1667, 0.6667, 0.2634], ["H", 0.3333, 0.0, 0.2634], ["H", 0.1667, 0.1667, 0.2634], ["H", 0.3333, 0.5, 0.2634], ["H", 0.5, 0.8333, 0.2634], ["H", 0.5, 0.3333, 0.2634], ["H", 0.6667, 0.6667, 0.2634], ["H", 0.8333, 0.0, 0.2634], ["H", 0.6667, 0.1667, 0.2634], ["H", 0.8333, 0.5, 0.2634], ["H", 0.0, 0.8333, 0.2634], ["H", 0.0, 0.3333, 0.2634], ["Y", 0.131, 0.1506, 0.6876], ["O", 0.9745, 0.5922, 0.8038], ["O", 0.6617, 0.352, 0.6512], ["O", 0.1638, 0.8234, 0.6504], ["Y", 0.0003, 0.6585, 0.9337], ["O", 0.8139, 0.7904, 0.8559], ["O", 0.6823, 0.8412, 0.6513], ["Y", 0.4534, 0.7017, 0.8088], ["O", 0.6413, 0.8983, 0.8371], ["O", 0.9856, 0.4915, 0.6492], ["O", 0.6184, 0.6532, 0.7921], ["O", 0.1781, 0.7614, 0.7572], ["Y", 0.2888, 0.3791, 0.8603], ["O", 0.7365, 0.4514, 0.9071], ["Ti", 0.7957, 0.612, 0.8819], ["O", 0.234, 0.6757, 0.8309], ["Y", 0.8161, 0.6772, 0.8104], ["O", 0.1003, 0.1484, 0.754], ["O", 0.0507, 0.402, 0.7679], ["O", 0.6619, 0.8913, 0.8982], ["Y", 0.7172, 0.2137, 0.9324], ["O", 0.1656, 0.8362, 0.9628], ["O", 0.2762, 0.0859, 0.8032], ["Y", 0.6341, 0.2834, 0.8656], ["O", 0.2385, 0.7427, 0.9089], ["O", 0.5144, 0.1768, 0.9083], ["Y", 0.1883, 0.8422, 0.8061], ["O", 0.1315, 0.8475, 0.8552], ["O", 0.4251, 0.4869, 0.711], ["Y", 0.0504, 0.4366, 0.816], ["O", 0.8345, 0.1536, 0.9633], ["Y", 0.2528, 0.3908, 0.7533], ["O", 0.1207, 0.3284, 0.7113], ["Y", 0.149, 0.504, 0.6823], ["O", 0.8896, 0.0363, 0.7023], ["O", 0.9983, 0.8857, 0.7946], ["Y", 0.5004, 0.6888, 0.6828], ["O", 0.7119, 0.7477, 0.7085], ["Ti", 0.0625, 0.9487, 0.8769], ["O", 0.8339, 0.6586, 0.7559], ["Y", 0.529, 0.2046, 0.7409], ["O", 0.8971, 0.2005, 0.8231], ["Y", 0.8437, 0.0781, 0.8673], ["O", 0.2052, 0.0345, 0.9037], ["Y", 0.1418, 0.1605, 0.9342], ["O", 0.3218, 0.7164, 0.7061], ["O", 0.4569, 0.6126, 0.8549], ["Y", 0.8343, 0.521, 0.6799], ["O", 0.3437, 0.6791, 0.9636], ["O", 0.3419, 0.1529, 0.7071], ["Ti", 0.3576, 0.7949, 0.747], ["O", 0.782, 0.2205, 0.8855], ["O", 0.4511, 0.9767, 0.728], ["Y", 0.967, 0.5548, 0.755], ["O", 0.0118, 0.4971, 0.9613], ["O", 0.6444, 0.6331, 0.9007], ["O", 0.937, 0.7879, 0.9054], ["O", 0.0142, 0.8864, 0.7003], ["Y", 0.5272, 0.3939, 0.9297], ["Ti", 0.1608, 0.6649, 0.8715], ["Y", 0.3456, 0.9755, 0.9298], ["O", 0.6485, 0.4081, 0.7135], ["O", 0.8252, 0.0158, 0.7702], ["O", 0.8361, 0.6926, 0.6512], ["O", 0.9773, 0.5904, 0.8824], ["O", 0.473, 0.344, 0.7712], ["O", 0.4897, 0.999, 0.6522], ["Y", 0.9276, 0.9007, 0.7468], ["O", 0.4995, 0.5157, 0.9639], ["Ti", 0.8539, 0.8693, 0.6802], ["Ti", 0.4412, 0.2479, 0.8094], ["O", 0.1628, 0.4895, 0.8779], ["O", 0.1599, 0.3281, 0.6512], ["Y", 0.6818, 0.0684, 0.7969], ["O", 0.3337, 0.168, 0.961], ["O", 0.7307, 0.2249, 0.7578], ["O", 0.9534, 0.041, 0.9056], ["O", 0.3127, 0.3678, 0.9101], ["Ti", 0.628, 0.7617, 0.8685], ["Y", 0.3203, 0.9464, 0.6847], ["O", 0.5197, 0.0184, 0.9618], ["O", 0.735, 0.5101, 0.8475], ["Y", 0.6051, 0.5687, 0.7462], ["Y", 0.9093, 0.2021, 0.7377], ["O", 0.6618, 0.341, 0.9634], ["O", 0.8359, 0.6789, 0.9625], ["O", 0.9898, 0.0063, 0.6492], ["O", 0.9708, 0.4892, 0.7095], ["O", 0.579, 0.1973, 0.8171], ["O", 0.9858, 0.9891, 0.9643], ["O", 0.2238, 0.3695, 0.8109], ["O", 0.4446, 0.888, 0.7863], ["Y", 0.7977, 0.8484, 0.9321], ["Y", 0.0561, 0.1141, 0.8033], ["O", 0.0775, 0.1053, 0.8536], ["O", 0.3824, 0.6355, 0.7606], ["O", 0.4394, 0.306, 0.8478], ["O", 0.502, 0.5217, 0.6496], ["Y", 0.249, 0.525, 0.9294], ["Y", 0.4765, 0.3479, 0.6797], ["O", 0.3283, 0.653, 0.6494], ["O", 0.3158, 0.1612, 0.6503], ["O", 0.1678, 0.3444, 0.9631]]}, "structure_after_r2scan": {"lattice_angstrom": [[9.228, 5.328, 0.0], [-9.228, 5.328, 0.0], [0.0, 0.0, 44.686]], "sites_fractional": [["Si", 0.9979, 0.5006, 0.6128], ["Si", 0.1658, 0.8307, 0.6145], ["Si", 0.0005, 0.9992, 0.6128], ["Si", 0.1661, 0.3291, 0.6141], ["Si", 0.3309, 0.6625, 0.6136], ["Si", 0.3279, 0.1635, 0.6133], ["Si", 0.4988, 0.5014, 0.6132], ["Si", 0.6652, 0.8316, 0.6149], ["Si", 0.495, 0.9966, 0.6158], ["Si", 0.6661, 0.3375, 0.6141], ["Si", 0.8333, 0.6713, 0.6139], ["Si", 0.8322, 0.1665, 0.6059], ["C", 0.1656, 0.6647, 0.5992], ["C", 0.3322, 0.9989, 0.5997], ["C", 0.1638, 0.1649, 0.5986], ["C", 0.3307, 0.4967, 0.5991], ["C", 0.4994, 0.8327, 0.6006], ["C", 0.498, 0.3325, 0.5998], ["C", 0.6662, 0.6678, 0.5993], ["C", 0.8314, 0.9985, 0.5995], ["C", 0.664, 0.1667, 0.6008], ["C", 0.8321, 0.5023, 0.5996], ["C", 0.0001, 0.8334, 0.5993], ["C", 0.0001, 0.3333, 0.5992], ["Si", 0.1666, 0.6668, 0.5573], ["Si", 0.3328, 0.9991, 0.5576], ["Si", 0.1666, 0.1663, 0.5569], ["Si", 0.3329, 0.499, 0.5572], ["Si", 0.4994, 0.8327, 0.5579], ["Si", 0.4996, 0.3335, 0.5574], ["Si", 0.6662, 0.6667, 0.5573], ["Si", 0.8327, 0.9989, 0.5564], ["Si", 0.6652, 0.1665, 0.5568], ["Si", 0.833, 0.5013, 0.5573], ["Si", 0.0006, 0.8333, 0.5573], ["Si", 0.0009, 0.3339, 0.5563], ["C", 0.1667, 0.5, 0.543], ["C", 0.3333, 0.8333, 0.543], ["C", 0.1667, 1.0, 0.543], ["C", 0.3333, 0.3333, 0.543], ["C", 0.5, 0.6667, 0.543], ["C", 0.5, 0.1667, 0.543], ["C", 0.6667, 0.5, 0.543], ["C", 0.8333, 0.8333, 0.543], ["C", 0.6667, 1.0, 0.543], ["C", 0.8333, 0.3333, 0.543], ["C", 0.0, 0.6667, 0.543], ["C", 0.0, 0.1667, 0.543], ["Si", 0.1667, 0.5, 0.5006], ["Si", 0.3333, 0.8333, 0.5006], ["Si", 0.1667, 1.0, 0.5006], ["Si", 0.3333, 0.3333, 0.5006], ["Si", 0.5, 0.6667, 0.5006], ["Si", 0.5, 0.1667, 0.5006], ["Si", 0.6667, 0.5, 0.5006], ["Si", 0.8333, 0.8333, 0.5006], ["Si", 0.6667, 1.0, 0.5006], ["Si", 0.8333, 0.3333, 0.5006], ["Si", 0.0, 0.6667, 0.5006], ["Si", 0.0, 0.1667, 0.5006], ["C", 0.1667, 0.6667, 0.4865], ["C", 0.3333, 0.0, 0.4865], ["C", 0.1667, 0.1667, 0.4865], ["C", 0.3333, 0.5, 0.4865], ["C", 0.5, 0.8333, 0.4865], ["C", 0.5, 0.3333, 0.4865], ["C", 0.6667, 0.6667, 0.4865], ["C", 0.8333, 0.0, 0.4865], ["C", 0.6667, 0.1667, 0.4865], ["C", 0.8333, 0.5, 0.4865], ["C", 0.0, 0.8333, 0.4865], ["C", 0.0, 0.3333, 0.4865], ["Si", 0.1667, 0.6667, 0.4442], ["Si", 0.3333, 0.0, 0.4442], ["Si", 0.1667, 0.1667, 0.4442], ["Si", 0.3333, 0.5, 0.4442], ["Si", 0.5, 0.8333, 0.4442], ["Si", 0.5, 0.3333, 0.4442], ["Si", 0.6667, 0.6667, 0.4442], ["Si", 0.8333, 0.0, 0.4442], ["Si", 0.6667, 0.1667, 0.4442], ["Si", 0.8333, 0.5, 0.4442], ["Si", 0.0, 0.8333, 0.4442], ["Si", 0.0, 0.3333, 0.4442], ["C", 1.0, 0.5, 0.4303], ["C", 0.1667, 0.8333, 0.4303], ["C", 0.0, 0.0, 0.4303], ["C", 0.1667, 0.3333, 0.4303], ["C", 0.3333, 0.6667, 0.4303], ["C", 0.3333, 0.1667, 0.4303], ["C", 0.5, 0.5, 0.4303], ["C", 0.6667, 0.8333, 0.4303], ["C", 0.5, 1.0, 0.4303], ["C", 0.6667, 0.3333, 0.4303], ["C", 0.8333, 0.6667, 0.4303], ["C", 0.8333, 0.1667, 0.4303], ["Si", 1.0, 0.5, 0.3879], ["Si", 0.1667, 0.8333, 0.3879], ["Si", 0.0, 0.0, 0.3879], ["Si", 0.1667, 0.3333, 0.3879], ["Si", 0.3333, 0.6667, 0.3879], ["Si", 0.3333, 0.1667, 0.3879], ["Si", 0.5, 0.5, 0.3879], ["Si", 0.6667, 0.8333, 0.3879], ["Si", 0.5, 1.0, 0.3879], ["Si", 0.6667, 0.3333, 0.3879], ["Si", 0.8333, 0.6667, 0.3879], ["Si", 0.8333, 0.1667, 0.3879], ["C", 0.1667, 0.6667, 0.3738], ["C", 0.3333, 0.0, 0.3738], ["C", 0.1667, 0.1667, 0.3738], ["C", 0.3333, 0.5, 0.3738], ["C", 0.5, 0.8333, 0.3738], ["C", 0.5, 0.3333, 0.3738], ["C", 0.6667, 0.6667, 0.3738], ["C", 0.8333, 0.0, 0.3738], ["C", 0.6667, 0.1667, 0.3738], ["C", 0.8333, 0.5, 0.3738], ["C", 0.0, 0.8333, 0.3738], ["C", 0.0, 0.3333, 0.3738], ["H", 0.1667, 0.6667, 0.3498], ["H", 0.3333, 0.0, 0.3498], ["H", 0.1667, 0.1667, 0.3498], ["H", 0.3333, 0.5, 0.3498], ["H", 0.5, 0.8333, 0.3498], ["H", 0.5, 0.3333, 0.3498], ["H", 0.6667, 0.6667, 0.3498], ["H", 0.8333, 0.0, 0.3498], ["H", 0.6667, 0.1667, 0.3498], ["H", 0.8333, 0.5, 0.3498], ["H", 0.0, 0.8333, 0.3498], ["H", 0.0, 0.3333, 0.3498], ["Si", 0.9982, 0.4943, 0.9993], ["Si", 0.1695, 0.8339, 0.9995], ["Si", 0.999, 0.9949, 0.0002], ["Si", 0.1673, 0.3351, 0.9989], ["Si", 0.3326, 0.6671, 0.9996], ["Si", 0.336, 0.1663, 0.9982], ["Si", 0.4965, 0.5015, 0.9984], ["Si", 0.6668, 0.8337, 0.0087], ["Si", 0.5086, 0.0064, 0.9989], ["Si", 0.667, 0.335, 0.0002], ["Si", 0.8386, 0.6666, 0.9986], ["Si", 0.8359, 0.1658, 0.9996], ["C", 0.1654, 0.6652, 0.0136], ["C", 0.3375, 0.001, 0.0131], ["C", 0.1672, 0.1659, 0.0125], ["C", 0.3331, 0.5009, 0.0139], ["C", 0.5003, 0.8351, 0.0141], ["C", 0.4992, 0.3354, 0.0132], ["C", 0.6683, 0.6657, 0.0129], ["C", 0.835, 0.9995, 0.015], ["C", 0.6709, 0.1695, 0.0143], ["C", 0.8344, 0.5004, 0.0138], ["C", 0.0021, 0.8321, 0.0142], ["C", 0.0013, 0.3314, 0.014], ["Si", 0.1657, 0.6657, 0.0558], ["Si", 0.3343, 0.0007, 0.0556], ["Si", 0.1673, 0.1666, 0.0555], ["Si", 0.3324, 0.4992, 0.0559], ["Si", 0.4992, 0.8338, 0.0571], ["Si", 0.4989, 0.3332, 0.0556], ["Si", 0.667, 0.6657, 0.0568], ["Si", 0.8341, 0.0006, 0.0574], ["Si", 0.6674, 0.1677, 0.0561], ["Si", 0.8342, 0.5003, 0.0559], ["Si", 0.0009, 0.8327, 0.0561], ["Si", 0.0002, 0.3334, 0.056], ["C", 0.1667, 0.5, 0.0703], ["C", 0.3333, 0.8333, 0.0703], ["C", 0.1667, 1.0, 0.0703], ["C", 0.3333, 0.3333, 0.0703], ["C", 0.5, 0.6667, 0.0703], ["C", 0.5, 0.1667, 0.0703], ["C", 0.6667, 0.5, 0.0703], ["C", 0.8333, 0.8333, 0.0703], ["C", 0.6667, 1.0, 0.0703], ["C", 0.8333, 0.3333, 0.0703], ["C", 0.0, 0.6667, 0.0703], ["C", 0.0, 0.1667, 0.0703], ["Si", 0.1667, 0.5, 0.1127], ["Si", 0.3333, 0.8333, 0.1127], ["Si", 0.1667, 1.0, 0.1127], ["Si", 0.3333, 0.3333, 0.1127], ["Si", 0.5, 0.6667, 0.1127], ["Si", 0.5, 0.1667, 0.1127], ["Si", 0.6667, 0.5, 0.1127], ["Si", 0.8333, 0.8333, 0.1127], ["Si", 0.6667, 1.0, 0.1127], ["Si", 0.8333, 0.3333, 0.1127], ["Si", 0.0, 0.6667, 0.1127], ["Si", 0.0, 0.1667, 0.1127], ["C", 0.1667, 0.6667, 0.1268], ["C", 0.3333, 0.0, 0.1268], ["C", 0.1667, 0.1667, 0.1268], ["C", 0.3333, 0.5, 0.1268], ["C", 0.5, 0.8333, 0.1268], ["C", 0.5, 0.3333, 0.1268], ["C", 0.6667, 0.6667, 0.1268], ["C", 0.8333, 0.0, 0.1268], ["C", 0.6667, 0.1667, 0.1268], ["C", 0.8333, 0.5, 0.1268], ["C", 0.0, 0.8333, 0.1268], ["C", 0.0, 0.3333, 0.1268], ["Si", 0.1667, 0.6667, 0.169], ["Si", 0.3333, 0.0, 0.169], ["Si", 0.1667, 0.1667, 0.169], ["Si", 0.3333, 0.5, 0.169], ["Si", 0.5, 0.8333, 0.169], ["Si", 0.5, 0.3333, 0.169], ["Si", 0.6667, 0.6667, 0.169], ["Si", 0.8333, 0.0, 0.169], ["Si", 0.6667, 0.1667, 0.169], ["Si", 0.8333, 0.5, 0.169], ["Si", 0.0, 0.8333, 0.169], ["Si", 0.0, 0.3333, 0.169], ["C", 1.0, 0.5, 0.183], ["C", 0.1667, 0.8333, 0.183], ["C", 0.0, 0.0, 0.183], ["C", 0.1667, 0.3333, 0.183], ["C", 0.3333, 0.6667, 0.183], ["C", 0.3333, 0.1667, 0.183], ["C", 0.5, 0.5, 0.183], ["C", 0.6667, 0.8333, 0.183], ["C", 0.5, 1.0, 0.183], ["C", 0.6667, 0.3333, 0.183], ["C", 0.8333, 0.6667, 0.183], ["C", 0.8333, 0.1667, 0.183], ["Si", 1.0, 0.5, 0.2254], ["Si", 0.1667, 0.8333, 0.2254], ["Si", 0.0, 0.0, 0.2254], ["Si", 0.1667, 0.3333, 0.2254], ["Si", 0.3333, 0.6667, 0.2254], ["Si", 0.3333, 0.1667, 0.2254], ["Si", 0.5, 0.5, 0.2254], ["Si", 0.6667, 0.8333, 0.2254], ["Si", 0.5, 1.0, 0.2254], ["Si", 0.6667, 0.3333, 0.2254], ["Si", 0.8333, 0.6667, 0.2254], ["Si", 0.8333, 0.1667, 0.2254], ["C", 0.1667, 0.6667, 0.2395], ["C", 0.3333, 0.0, 0.2395], ["C", 0.1667, 0.1667, 0.2395], ["C", 0.3333, 0.5, 0.2395], ["C", 0.5, 0.8333, 0.2395], ["C", 0.5, 0.3333, 0.2395], ["C", 0.6667, 0.6667, 0.2395], ["C", 0.8333, 0.0, 0.2395], ["C", 0.6667, 0.1667, 0.2395], ["C", 0.8333, 0.5, 0.2395], ["C", 0.0, 0.8333, 0.2395], ["C", 0.0, 0.3333, 0.2395], ["H", 0.1667, 0.6667, 0.2634], ["H", 0.3333, 0.0, 0.2634], ["H", 0.1667, 0.1667, 0.2634], ["H", 0.3333, 0.5, 0.2634], ["H", 0.5, 0.8333, 0.2634], ["H", 0.5, 0.3333, 0.2634], ["H", 0.6667, 0.6667, 0.2634], ["H", 0.8333, 0.0, 0.2634], ["H", 0.6667, 0.1667, 0.2634], ["H", 0.8333, 0.5, 0.2634], ["H", 0.0, 0.8333, 0.2634], ["H", 0.0, 0.3333, 0.2634], ["Y", 0.1365, 0.1341, 0.686], ["O", 0.9847, 0.5735, 0.8031], ["O", 0.6686, 0.3485, 0.6507], ["O", 0.1672, 0.8236, 0.6503], ["Y", 0.0253, 0.6526, 0.9339], ["O", 0.8253, 0.7645, 0.8551], ["O", 0.6798, 0.8316, 0.6516], ["Y", 0.4578, 0.6725, 0.8087], ["O", 0.6502, 0.8702, 0.8364], ["O", 0.9898, 0.4886, 0.6491], ["O", 0.6241, 0.6263, 0.7921], ["O", 0.1872, 0.7443, 0.7573], ["Y", 0.2951, 0.3529, 0.8601], ["O", 0.7526, 0.4322, 0.9075], ["Ti", 0.8143, 0.5902, 0.8817], ["O", 0.24, 0.6482, 0.8317], ["Y", 0.8246, 0.6545, 0.8096], ["O", 0.109, 0.1292, 0.7537], ["O", 0.0547, 0.3818, 0.767], ["O", 0.6696, 0.8609, 0.8972], ["Y", 0.7382, 0.2243, 0.9327], ["O", 0.172, 0.8358, 0.9628], ["O", 0.2856, 0.0632, 0.8024], ["Y", 0.639, 0.2611, 0.8654], ["O", 0.2596, 0.7407, 0.9086], ["O", 0.5252, 0.1701, 0.909], ["Y", 0.1969, 0.8197, 0.8065], ["O", 0.1469, 0.8348, 0.8552], ["O", 0.4274, 0.4641, 0.7109], ["Y", 0.0537, 0.4132, 0.8149], ["O", 0.8379, 0.15, 0.9639], ["Y", 0.2561, 0.371, 0.7518], ["O", 0.1223, 0.3086, 0.7107], ["Y", 0.1495, 0.4871, 0.6815], ["O", 0.8953, 0.0167, 0.7029], ["O", 0.007, 0.8643, 0.7943], ["Y", 0.5028, 0.6703, 0.6826], ["O", 0.7128, 0.7255, 0.7076], ["Ti", 0.0774, 0.9342, 0.8767], ["O", 0.841, 0.6389, 0.7554], ["Y", 0.5363, 0.1843, 0.7396], ["O", 0.9033, 0.1766, 0.8228], ["Y", 0.8464, 0.0534, 0.8669], ["O", 0.2144, 0.0218, 0.9044], ["Y", 0.1487, 0.1506, 0.9342], ["O", 0.324, 0.6964, 0.7064], ["O", 0.4679, 0.5841, 0.8541], ["Y", 0.8405, 0.5163, 0.6801], ["O", 0.3399, 0.678, 0.9639], ["O", 0.3501, 0.1295, 0.7056], ["Ti", 0.3664, 0.7753, 0.7475], ["O", 0.7834, 0.1937, 0.8856], ["O", 0.461, 0.9549, 0.7285], ["Y", 0.9781, 0.5399, 0.7542], ["O", 0.9893, 0.4807, 0.9629], ["O", 0.6578, 0.6082, 0.9003], ["O", 0.9508, 0.7697, 0.9046], ["O", 0.0126, 0.861, 0.6997], ["Y", 0.5406, 0.384, 0.9294], ["Ti", 0.1804, 0.6451, 0.8727], ["Y", 0.3589, 0.9681, 0.9301], ["O", 0.6545, 0.3904, 0.7133], ["O", 0.8343, 0.9931, 0.7703], ["O", 0.8359, 0.6836, 0.6508], ["O", 0.996, 0.5722, 0.8829], ["O", 0.486, 0.321, 0.7709], ["O", 0.4929, 0.9987, 0.6519], ["Y", 0.9375, 0.8814, 0.7463], ["O", 0.4953, 0.5146, 0.9619], ["Ti", 0.8558, 0.8521, 0.6797], ["Ti", 0.4512, 0.2237, 0.8087], ["O", 0.1922, 0.4806, 0.8827], ["O", 0.1552, 0.319, 0.6505], ["Y", 0.6872, 0.0423, 0.7966], ["O", 0.3374, 0.1634, 0.9612], ["O", 0.7323, 0.1953, 0.7575], ["O", 0.9632, 0.0225, 0.9044], ["O", 0.3291, 0.3461, 0.9096], ["Ti", 0.6396, 0.7333, 0.8672], ["Y", 0.3255, 0.9182, 0.6852], ["O", 0.5271, 0.0151, 0.9628], ["O", 0.7522, 0.4865, 0.8475], ["Y", 0.6106, 0.547, 0.7458], ["Y", 0.9131, 0.1786, 0.7376], ["O", 0.6619, 0.3348, 0.964], ["O", 0.8431, 0.671, 0.9621], ["O", 0.989, 0.9961, 0.6491], ["O", 0.9748, 0.4755, 0.7087], ["O", 0.5868, 0.1713, 0.8176], ["O", 0.9821, 0.9824, 0.9641], ["O", 0.2287, 0.3516, 0.8108], ["O", 0.4494, 0.8618, 0.7873], ["Y", 0.8123, 0.8281, 0.9301], ["Y", 0.0641, 0.0924, 0.8029], ["O", 0.0901, 0.0894, 0.8531], ["O", 0.3916, 0.6148, 0.7601], ["O", 0.4482, 0.2855, 0.8466], ["O", 0.5008, 0.5088, 0.6498], ["Y", 0.3012, 0.5246, 0.9299], ["Y", 0.4828, 0.3315, 0.679], ["O", 0.3307, 0.6505, 0.6498], ["O", 0.3135, 0.1641, 0.6495], ["O", 0.1739, 0.3419, 0.962]]}, "definitions": "The barrier for holes is the channel's valence edge less the insulator's, and that for electrons is the insulator's conduction edge less the channel's. By our own rule, the glass's valence edge passes over one filled level for every 20 anions, which in oxides usually puts it 0.2 to 0.7 eV under the highest, and with nitrogen can put it further. Its conduction edge passes over up to as many empty levels that are spread over fewer than ten atoms.", "run_times": ["r²SCAN and HSE06 on the channel's crystal (8 atoms): 8 s on 16 vCPUs (Intel Xeon).", "melt, quench and vibrations of the glass with PET-MAD, 6 runs (104 atoms): 2,164 to 2,673 s each on 4 vCPUs (AMD EPYC).", "r²SCAN relaxation of the glass in the DFT code, 6 runs (104 atoms): 203 to 1,506 s each on 16 vCPUs (AMD EPYC, Intel Xeon).", "levels of the glass in the DFT code, once with HSE06 and twice with dielectric-dependent PBE0, 6 runs (104 atoms): 273 to 730 s each on 16 vCPUs (AMD EPYC, Intel Xeon).", "melt and quench of the insulator on the channel with PET-MAD, 10 runs (271 atoms): 1,185 to 1,852 s each on 16 vCPUs (AMD EPYC).", "r²SCAN relaxation of the stack in the DFT code, 10 runs (367 atoms): 269 to 738 s each on 16 vCPUs (Intel Xeon)."]}